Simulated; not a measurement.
{"property": "adsorption energy", "adsorbate": "SiH3(NiPr2)", "adsorbate_name": "(diisopropylamino)silane", "adsorbate_formula": "C6H17NSi", "surface": "bare rutile TiO₂(110)", "series": ["Adsorption of the monoaminosilanes on bare rutile TiO₂(110), changing the amino group", "Adsorption of SiH3(NiPr2) on rutile TiO₂(110), changing how the surface is ended"], "definition": "The energy of the slab with one adsorbate, less those of the relaxed clean slab and the free adsorbate, so that a negative one means binding. It has no zero-point, thermal or spin–orbit term.", "method": "Plane-wave PAW DFT, with a dipole correction and Gaussian smearing of 0.01 eV, extrapolated to none. r²SCAN+rVV10 relaxed the slabs at a cutoff of 570 eV with a shifted 2×2 mesh. rev-vdW-DF2, RPBE-D3, HSE06-D3 and ωB97M-V are self-consistent single points on those structures, at 510 eV (570 for ωB97M-V). D3 is the dftd3 library's, with zero damping for RPBE and Becke–Johnson damping for HSE06. The free adsorbate is in a box, at Γ, relaxed from a conformer that the learned potential OrbMol chose. The DFT code's cutoffs are the middle of a smooth edge, and its single points have its search for lower electronic states. The slab's runs have no spin, and that with the adsorbate was tested for a magnetic state.", "slab": "The slab was cut from the bulk crystal, with 3 trilayers, of which the lowest is held. Its back has split water, which stands in for the crystal below. Its cell has 78 O, 12 H and 36 Ti, and one adsorbate on one side, which is 0.87 per nm².", "search": "The learned potential PET-MAD with D3 and another learned potential proposed poses from 240 starts and 48 further moves. DFT took a few steps in 10 trials, and went on to relax 5. The search was for the whole molecule, and didn't look for its reactions, whose products may lie much lower. Starts were put in contact, so a barrier may lie between the gas and a structure here.", "known_errors": "Against 25 measured energies of small molecules on bare MgO, TiO₂ and ZnO, r²SCAN+rVV10 passed our check. It missed them by 0.12 eV on average (20% of their mean), always binding too strongly, and changes between like cases by 0.08 eV (23%). The other methods' errors in the energies were 9% in rev-vdW-DF2, 17% in RPBE-D3, 24% in HSE06-D3 and 19% in ωB97M-V. None of those adsorbates had Si, so this case counts as unchecked. In 76 adsorptions of molecules on silicon and, less often, its oxide and nitride, mostly weak ones, the mean differences from our values corrected to CCSD(T) were 8% (0.05 eV) for r²SCAN+rVV10, 10% for rev-vdW-DF2, 12% for ωB97M-V, 15% for RPBE-D3 and 17% for HSE06-D3. In 70 random cases, two searches that were at least as thorough as this one differed by over 0.05 eV in five (by up to 1.2 eV, or about 50%), and in a sixth only one of them found a minimum with the molecule whole. So a lower structure is missed in a few per cent or more. In 25 cases, 1.3 to 2 times the area moved the energy by 0.02 eV on average (1%), and 0.19 at most. In 27 cases on nine crystalline faces, a slab half as thick again moved it by 0.01 eV on average (1%) and 0.08 at most, but on rutile TiO₂(110) the thickness moved it by up to 0.3 eV (12%).", "notes": ["Binding on this face swings with the number of layers. On the bare slab, split water is bound about 0.1 eV (8%) more strongly than the mean for six and seven layers, and NH₃ within 2% of it. The slab's highest filled level lies in its lower half, about 0.3 eV inside the upper half's gap."], "doubts": ["Some of these results are doubtful; see the notes after them."], "adsorption_energy_eV": {"r²SCAN+rVV10": -1.02, "rev-vdW-DF2": -0.88, "RPBE-D3": -1.02, "HSE06-D3": -1.23, "ωB97M-V": -1.06}, "agreement": "The 5 functionals agree on the sign. They span 0.35 eV, or 34% of r²SCAN+rVV10's value.", "lower_product_from_another_start": {"about": "So in r²SCAN+rVV10 the whole adsorbate is at best metastable. The barrier to this wasn't calculated and may be high, and other products may lie lower.", "mesh": "This state may have a partly filled band, so it and the clean slab also had single points with a shifted 4×4 mesh. Those move its energy in r²SCAN+rVV10 only by 0.01 eV (0% of the first value), and the first mesh's values are kept.", "binding": "Its Si is bonded to 1 O of the surface. It has rearranged. Within the adsorbate 1 Si–H bond opened and 1 N–H bond formed.", "energy_from_the_same_zero_eV": {"r²SCAN+rVV10": -2.22, "rev-vdW-DF2": -2.09, "RPBE-D3": -2.14, "HSE06-D3": -1.88, "ωB97M-V": null}, "why_null": {"ωB97M-V": "This state may have a partly filled band, which a hybrid with full exchange at long range doesn't suit."}}, "log10_of_the_desorption_rate_per_s": {"about": "Only an estimate, which takes the binding energy for the barrier. Its prefactor of 1e16 per second is assumed, and could be off by two or three powers of ten. Each 0.1 eV of error in the energy is about another, and r²SCAN+rVV10 mostly binds too strongly, so the true rate is probably higher, and may lie outside the range. A reaction may come first.", "150 °C": {"r²SCAN+rVV10": 4, "range_over_the_functionals": [1, 6]}, "300 °C": {"r²SCAN+rVV10": 7, "range_over_the_functionals": [5, 8]}}, "in_r²SCAN+rVV10": {"geometry": {"about": "A bond here is a distance within 0.4 Å of the sum of two covalent radii, or 0.3 Å with H.", "binding": "1 of its H is bonded to 1 Ti of the surface.", "bonds_to_the_surface": {"adsorbate H (which had bonds to 1 Si) to surface Ti (which had bonds to 5 O)": {"ang": [2.02], "bond_index_ICOBI": [0.13]}}, "height_of_its_lowest_C_over_the_outermost_O_ang": 1.73, "its_most_changed_bonds_free_and_adsorbed_ang": {"Si–H": [[1.485, 1.518], [1.495, 1.477], [1.484, 1.479]], "Si–N": [[1.715, 1.698]]}, "largest_move_in_the_slab_but_for_H_ang": {"O": 0.06}, "shortest_distance_to_its_periodic_images_ang": 5.15}, "parts_of_the_energy_eV": {"straining_the_slab": 0.09, "straining_the_adsorbate": 0.09, "between_its_periodic_images_without_the_slab": -0.01, "joining_the_two_in_those_shapes": -1.19}, "rVV10's_term_within_the_whole_eV": -0.52, "bader_charges_e": {"net_on_the_adsorbate's_atoms": 0.11, "at_its_closest_bonds_before_and_after": {"adsorbate H (which had bonds to 1 Si)": [-0.7, -0.71], "surface Ti (which had bonds to 5 O)": [2.33, 2.32]}}, "dipole_of_the_free_adsorbate_debye": 1.41, "shift_of_the_vacuum_level_on_adsorption_eV": -0.85, "structure": {"about": "In Å, from the slab's nearest atom, with z along the outward normal.", "cell_ang": [[10.972, 0.0, 0.0], [3.312, 10.46, 0.0], [0.0, 0.0, 31.0]], "adsorbate": ["Si -0.38 -0.10 3.45", "H -1.63 0.70 3.36", "H -0.63 -1.49 3.86", "H 0.11 -0.19 2.01", "C 2.48 2.02 3.11", "C 1.18 2.02 3.90", "C 1.21 3.04 5.03", "N 0.82 0.67 4.37", "C 1.78 -0.04 5.24", "C 1.08 -0.59 6.48", "C 2.53 -1.15 4.50", "H 3.35 1.81 3.73", "H 2.46 1.22 2.35", "H 2.63 2.99 2.64", "H 0.38 2.33 3.21", "H 1.99 2.81 5.76", "H 0.25 3.06 5.55", "H 1.42 4.03 4.63", "H 2.51 0.71 5.56", "H 0.34 -1.34 6.20", "H 0.57 0.22 7.02", "H 1.80 -1.06 7.15", "H 3.06 -0.77 3.62", "H 3.27 -1.62 5.16", "H 1.85 -1.93 4.16"], "nearest_atoms_of_the_slab": ["Ti 0.00 0.00 0.00", "Ti 2.38 1.76 -0.05", "O 2.86 3.62 0.23", "O -0.49 -1.88 0.20", "O 4.28 -0.85 1.38", "O 1.93 -0.11 0.20", "O -1.93 0.11 0.26", "O 0.47 1.86 0.26", "O 0.47 4.35 1.38", "O -1.91 2.62 1.38", "O 4.30 1.64 0.25", "O 1.89 -2.58 1.37", "Ti -0.73 3.50 0.30", "O -4.30 0.88 1.38", "O 2.84 6.10 1.38", "Ti 1.65 5.24 0.30", "Ti 3.10 -1.74 0.30", "Ti 4.76 3.49 -0.08", "Ti -3.11 1.75 0.31", "Ti -2.39 -1.74 -0.08", "Ti 0.72 -3.48 0.30", "Ti 5.48 0.01 0.31", "O -0.01 0.01 -1.85"]}}, "orbital_levels_from_the_vacuum_eV": {"about": "A thin slab's edges differ from a thick crystal's, and may be those of either face. An empty level within 1.2 eV of the vacuum is left out.", "r²SCAN+rVV10": {"clean_slab_over_the_whole_zone": {"highest_filled": -7.53, "lowest_empty": -5.3}, "free_adsorbate": {"highest_filled": -5.15}, "clean_slab_on_the_mesh": {"highest_filled": -7.59, "lowest_empty": -5.22}, "with_the_adsorbate_on_the_mesh": {"highest_filled": -5.52, "lowest_empty": -4.37, "shares_of_those_on_the_adsorbate": [0.97, 0.0]}}, "HSE06": {"clean_slab_over_the_whole_zone": {"highest_filled": -8.26, "lowest_empty": -4.88}, "free_adsorbate": {"highest_filled": -5.83}, "clean_slab_on_the_mesh": {"highest_filled": -8.33, "lowest_empty": -4.82}, "with_the_adsorbate_on_the_mesh": {"highest_filled": -6.16, "lowest_empty": -4.02, "shares_of_those_on_the_adsorbate": [0.97, 0.0]}}}, "notes_on_the_results": {"doubts": ["In the product from another start the highest filled level lies on the slab, and in HSE06 is 3.4 eV above that of the clean one, when both are counted from the vacuum on the slab's far side. That is close to the clean one's gap on the relaxations' mesh (3.5 eV), given that a transfer of charge also shifts the bands. So electrons have probably gone into the slab's conduction band. That energy may then depend more than usual on the coverage and the functional, and a self-trapped state, which could be lower, wasn't searched for."]}, "runs_below": "They are those on the slab with its adsorbate, and any that ran out of memory. The references' had like inputs, and are left out with their warnings. The first steps were stopped after six on purpose, which the DFT code can call a failure.", "run_times": ["relaxations with a learned potential, and not DFT (151 atoms): 56 s on one shared H100.", "search for poses with the learned potential PET-MAD-S 1.6.0 and D3 (151 atoms): 1,193 s on 16 vCPUs (Intel Xeon).", "r²SCAN+rVV10 first steps from several poses in the DFT code, 3 runs (151 atoms): 1,739 to 3,543 s each on 8 vCPUs (Intel Xeon).", "r²SCAN+rVV10 relaxation, 5 runs (151 atoms): 91 to 663 s each on 8 vCPUs (AMD EPYC, Intel Xeon).", "r²SCAN+rVV10 single point, 4 runs (151 atoms): 292 to 2,907 s each on 16 vCPUs (AMD EPYC, Intel Xeon).", "r²SCAN+rVV10 relaxation (151 atoms): 1,028 s on 16 vCPUs (Intel Xeon).", "rev-vdW-DF2 and RPBE single points (151 atoms): 167 s on 8 vCPUs (AMD EPYC).", "HSE06 single point (151 atoms): 1,779 s on 16 vCPUs (Intel Xeon).", "run in the DFT code that needed more memory, 3 runs: 2,398 to 3,283 s each on 16 vCPUs (AMD EPYC, Intel Xeon).", "ωB97M-V single point (151 atoms): 5,595 s on 32 vCPUs (Intel Xeon).", "rev-vdW-DF2 and RPBE single points (151 atoms): 2,166 s on 16 vCPUs (Intel Xeon).", "run in the DFT code that needed more memory: 6,898 s on 32 vCPUs (Intel Xeon).", "HSE06 single point (151 atoms): 15,200 s on 60 vCPUs (AMD EPYC).", "r²SCAN+rVV10 single point (151 atoms): 761 s on 32 vCPUs (AMD EPYC)."]}